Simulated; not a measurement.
{"formula": "C7H17NO7S", "space_group": "P-1", "property": "Bader charges", "method": {"name": "r²SCAN+rVV10, with Bader's analysis of the density", "program": "our DFT code", "known_error": "In our tests on over 100 crystals, our DFT code's and VASP's mean charges of an element differed by 0.01 e in the median, and by about 0.3 e at most, in perchlorates, where our DFT code's match a calculation with all the electrons."}, "notes": ["Sites are numbered by element in the order of the structure's list, and are given only where an element's atoms differ by 0.05 e or more.", "A Bader charge is not an oxidation state: in a salt it's usually smaller, and in an alloy it also counts how the atoms share the space.", "Our own script averages the atoms' charges, and gives any maximum of the density on a bond between two like atoms of a non-metal or metalloid to those atoms.", "The remaining notes are on the crystal's structure and ground state.", "In a crystal of molecules, the gap in r²SCAN+rVV10 was typically 35 to 45% narrower than by G₀W₀ in our tests."], "values": {"mean_charges_e": {"C": 0.36, "H": 0.25, "O": -1.29, "N": -1.12, "S": 3.33}, "charges_of_unlike_sites_e": {"C1": 0.51, "C2": 0.29, "C3": 0.55, "C4": 0.54, "C5": 0.26, "C6": -0.18, "C7": 0.53, "H1": 0.08, "H2": 0.63, "H3": 0.51, "H4": 0.5, "H5": 0.06, "H6": 0.65, "H7": 0.04, "H8": 0.05, "H9": 0.1, "H10": 0.11, "H11": 0.62, "H12": 0.12, "H13": 0.03, "H14": 0.64, "H15": 0.06, "H16": 0.07, "H17": 0.03, "O1": -1.18, "O2": -1.21, "O3": -1.18, "O4": -1.2, "O5": -1.42, "O6": -1.41, "O7": -1.41}, "mean_basin_volumes_Å3": {"C": 7.1, "H": 4.5, "O": 15.9, "N": 9.6, "S": 5.1}}, "structure": {"cell": {"a": 6.634, "b": 8.659, "c": 9.322, "alpha": 94.77, "beta": 105.07, "gamma": 91.95}, "sites": [["C", "2i", 0.0635, 0.3123, 0.1122], ["C", "2i", 0.1374, 0.7429, 0.8499], ["C", "2i", 0.1721, 0.7321, 0.443], ["C", "2i", 0.1921, 0.9143, 0.8994], ["C", "2i", 0.2413, 0.7832, 0.6095], ["C", "2i", 0.3111, 0.8044, 0.3565], ["C", "2i", 0.3218, 0.6483, 0.9182], ["H", "2i", 0.0161, 0.773, 0.3968], ["H", "2i", 0.0447, 0.1048, 0.8689], ["H", "2i", 0.0573, 0.232, 0.3609], ["H", "2i", 0.0542, 0.6015, 0.6487], ["H", "2i", 0.1013, 0.4347, 0.1536], ["H", "2i", 0.1281, 0.3637, 0.9257], ["H", "2i", 0.191, 0.2439, 0.1693], ["H", "2i", 0.2203, 0.931, 0.021], ["H", "2i", 0.2434, 0.7702, 0.238], ["H", "2i", 0.2496, 0.9095, 0.6295], ["H", "2i", 0.2774, 0.5229, 0.4698], ["H", "2i", 0.3175, 0.9311, 0.3746], ["H", "2i", 0.3366, 0.9509, 0.8718], ["H", "2i", 0.3399, 0.4594, 0.7872], ["H", "2i", 0.3503, 0.665, 0.0393], ["H", "2i", 0.3934, 0.74, 0.6599], ["H", "2i", 0.4644, 0.691, 0.8924], ["O", "2i", 0.0223, 0.9965, 0.826], ["O", "2i", 0.0319, 0.2909, 0.9553], ["O", "2i", 0.1491, 0.5677, 0.4167], ["O", "2i", 0.2813, 0.4882, 0.8719], ["O", "2i", 0.3224, 0.1971, 0.4514], ["O", "2i", 0.3398, 0.1748, 0.715], ["O", "2i", 0.4333, 0.4214, 0.6349], ["N", "2i", 0.0848, 0.7191, 0.6816], ["S", "2i", 0.4261, 0.2494, 0.6082]], "relaxed_in": "r²SCAN+rVV10", "starting_structure": "a measured one from the Crystallography Open Database"}, "ground_state": {"method": "r²SCAN+rVV10", "program": "our DFT code", "energy_above_hull_meV_per_atom": 171, "magnetic_order": "none"}, "run_times": {"this_property": ["Our DFT code, r²SCAN+rVV10 single point with Bader charges (66 atoms, 84 k-points): 56 s on 16 vCPUs (Intel Xeon)."]}}